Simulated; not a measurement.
{"formula": "InN", "crystal": "InN", "space_group": "P6_3mc", "property": "the lattice thermal conductivity of a pure crystal", "method": {"programs": "VASP 6.6.1 for the forces, phono3py 4.13 for three-phonon scattering and the Boltzmann equation, FourPhonon 1.3 for four-phonon scattering, and our own scripts for the sum over the three lowest branches, isotope scattering (by Tamura's formula), relaxations and force constants", "steps": ["The pure crystal was relaxed in each method, at 0 K and with no thermal expansion. HSE06's was relaxed in r²SCAN with the hybrid's change in the forces and stress added, as found in a supercell of 72 atoms.", "Its harmonic force constants come from moving each atom by ±0.02 Å, in r²SCAN in a supercell of 192 atoms. HSE06's and PBEsol's are those, plus the method's own difference from r²SCAN in 72 atoms. Each supercell has one k-point, away from Γ, and a cutoff of 420 eV. The dipoles' long-range part has VASP's Born charges in PBEsol, and the electronic permittivity in HSE06 from our DFT code. It's multiplied by 1.08 in HSE06 and 0.89 in PBEsol, as fitted to their distant force constants.", "Its third- and fourth-order constants were fitted to the forces in small, randomly shaken supercells, in r²SCAN and in PBEsol. HSE06 has no fit of its own. It takes r²SCAN's, with the third order multiplied by 1.02, the ratio of the two methods' cubic forces in one shaken supercell.", "The conductivity is the lattice's alone, with three-phonon, four-phonon and natural isotope scattering, and is a mean over directions unless one is named. Relaxation times were summed over a mesh of 10,625 wavevectors, except in the three lowest branches, which our own script summed over 6,000 distinct ones that crowd towards Γ. There the three- and four-phonon rates are interpolated, with the three-phonon ones near Γ calculated on meshes two and four times as fine. For longer waves than were calculated, both are taken to fall as the square of the frequency. What the full solution of the Boltzmann equation adds to the relaxation times' result was taken from a mesh of 2,025 wavevectors, and the tunnelling between branches was added."], "known_error": "Against measurements on 12 pure diamond, zincblende and wurtzite crystals at 300 K, the conductivity is typically off by 6% in r²SCAN, 7% in HSE06 and 8% in PBEsol, and ten are within 20% in every method. CdTe and ZnTe are 22 to 64% too high, though those samples conduct about a quarter less than handbooks give. No oxide, and no other structure, was among them. "}, "results": {"r²SCAN": {"mean_conductivity_W_per_m_K": {"200 K": 196, "300 K": 114, "400 K": 78.2, "600 K": 46.4}, "at_300_K_W_per_m_K": {"across c": 111, "along c": 120, "with no isotope scattering": 115, "with boundaries that limit free paths to 20 nm": 12.7, "with boundaries that limit free paths to 100 nm": 35.3, "with boundaries that limit free paths to 1000 nm": 80.0}, "below_which_10_50_and_90_percent_of_the_heat_is_carried_by_relaxation_times_at_300_K": {"frequency_THz": [0.83, 2.7, 4.8], "free_path_nm": [53, 260]}, "highest_phonon_THz": 18.1, "the_three_speeds_of_sound_averaged_over_directions_km_per_s": [2.69, 2.87, 5.65]}, "HSE06": {"mean_conductivity_W_per_m_K": {"200 K": 221, "300 K": 128, "400 K": 87.6, "600 K": 52.0}, "at_300_K_W_per_m_K": {"across c": 126, "along c": 132, "with no isotope scattering": 130, "with boundaries that limit free paths to 20 nm": 13.3, "with boundaries that limit free paths to 100 nm": 37.6, "with boundaries that limit free paths to 1000 nm": 87.7}, "below_which_10_50_and_90_percent_of_the_heat_is_carried_by_relaxation_times_at_300_K": {"frequency_THz": [0.83, 2.8, 4.9], "free_path_nm": [58, 280]}, "highest_phonon_THz": 18.5, "the_three_speeds_of_sound_averaged_over_directions_km_per_s": [2.79, 2.97, 5.74]}, "PBEsol": {"mean_conductivity_W_per_m_K": {"200 K": 188, "300 K": 109, "400 K": 74.4, "600 K": 43.9}, "at_300_K_W_per_m_K": {"across c": 106, "along c": 115, "with no isotope scattering": 110, "with boundaries that limit free paths to 20 nm": 12.3, "with boundaries that limit free paths to 100 nm": 33.9, "with boundaries that limit free paths to 1000 nm": 76.4}, "below_which_10_50_and_90_percent_of_the_heat_is_carried_by_relaxation_times_at_300_K": {"frequency_THz": [0.81, 2.6, 4.6], "free_path_nm": [51, 280]}, "highest_phonon_THz": 17.6, "the_three_speeds_of_sound_averaged_over_directions_km_per_s": [2.62, 2.79, 5.54]}}, "structure": {"cell_in_Å": {"r²SCAN": {"a": 3.552, "c": 5.729}, "HSE06": {"a": 3.541, "c": 5.712}, "PBEsol": {"a": 3.538, "c": 5.716}}, "sites_in_r²SCAN": [["In", "2b", 0.3333, 0.6667, -0.0022], ["N", "2b", 0.3333, 0.6667, 0.3772]], "starting_structure": "a measured one from the Crystallography Open Database"}, "notes": ["The pure crystal's band gap closes, or nearly so, at Γ in PBEsol. The supercells' k-points avoid Γ, and have a gap."], "run_times": ["r²SCAN relaxation of the host in VASP (4 atoms): 106 s on 16 vCPUs (AMD EPYC).", "r²SCAN single point of the host's supercell in VASP, 36 runs (72 to 192 atoms): 98 to 1,928 s each on 32 vCPUs (AMD EPYC, Intel Xeon).", "r²SCAN force constants of the host in VASP, 4 runs (192 atoms): 4,132 to 6,233 s each on 32 vCPUs (AMD EPYC, Intel Xeon).", "the choice of shaken supercells: 1 s on 4 vCPUs (AMD EPYC).", "r²SCAN forces in a shaken supercell of the host in VASP, 54 runs (16 to 32 atoms): 133 to 2,365 s each on 16 vCPUs (AMD EPYC, Intel Xeon).", "PBEsol relaxation of the host in VASP (4 atoms): 55 s on 16 vCPUs (AMD EPYC).", "PBEsol Born charges of the host in VASP (4 atoms): 29 s on 32 vCPUs (AMD EPYC).", "the fit of the host's anharmonic force constants, 2 runs: 4 to 5 s each on 16 vCPUs (AMD EPYC, Intel Xeon).", "three-phonon and isotope scattering in phono3py, 3 runs: 498 to 772 s each on 16 vCPUs (AMD EPYC, Intel Xeon).", "four-phonon scattering in FourPhonon, 12 runs: 20 to 31 s each on 16 vCPUs (AMD EPYC, Intel Xeon).", "three-phonon scattering near Γ, on finer meshes, in phono3py, 15 runs: 201 to 474 s each on 16 vCPUs (AMD EPYC, Intel Xeon).", "the pure crystal's Boltzmann equation in phono3py, 3 runs: 82 to 118 s each on 16 vCPUs (AMD EPYC, Intel Xeon).", "HSE06 single point of the host's supercell in VASP, 20 runs (72 atoms): 410 to 1,585 s each on 32 vCPUs (AMD EPYC, Intel Xeon).", "r²SCAN relaxation of the host, with the hybrid's change in its forces and stress added, in VASP, 2 runs (4 atoms): 90 to 93 s each on 16 vCPUs (AMD EPYC).", "HSE06 force constants of the host in VASP, 4 runs (72 atoms): 1,592 to 2,533 s each on 32 vCPUs (AMD EPYC, Intel Xeon).", "r²SCAN force constants of the host in VASP, 4 runs (72 atoms): 616 to 1,151 s each on 16 vCPUs (AMD EPYC, Intel Xeon).", "PBEsol single point of the host's supercell in VASP, 3 runs (72 atoms): 69 to 106 s each on 32 vCPUs (AMD EPYC).", "PBEsol force constants of the host in VASP, 4 runs (72 atoms): 360 to 520 s each on 16 vCPUs (AMD EPYC, Intel Xeon).", "PBEsol forces in a shaken supercell of the host in VASP, 54 runs (16 to 32 atoms): 58 to 1,369 s each on 16 vCPUs (AMD EPYC, Intel Xeon)."]}